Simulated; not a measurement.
{"formula": "NaPb2IrO6", "space_group": "R3", "property": "magnetic ground state among collinear orders", "method": {"name": "r²SCAN", "program": "The DFT code, and the DFT code for spin–orbit coupling, in r²SCAN's locally collinear form", "known_error": "On oxides and halides that come out as metals without a U in our tests, it told rightly whether a magnet has a net moment or is an antiferromagnet in 25 of 44, and gave moments to 32 of 38 that have no magnetic order. Its competing phases and elements may have used any of our builds. Put on one zero, their energies agreed within 0.13 meV per atom in nine of ten, but about one magnetic run in fifty ended in another state."}, "notes": ["The moments are spins alone, and a site's is that within a sphere whose radius is about 0.4 of its atom's shortest bond. That holds only a third to three quarters of a 4d or 5d ion's spin.", "A label such as O1 counts that element's sites, in the structure's order.", "The values with spin–orbit coupling rest on a further run, with no atom moved and the spins started along c. All the others leave it out.", "Without a U, r²SCAN can turn an insulating oxide or halide with moments into a metal.", "The magnetic orders were compared without spin–orbit coupling, which is strong on Ir, and can change which is lowest.", "r²SCAN can give a metal moments that are too large, or that the real one lacks, and can choose the wrong order."], "caution": "Some of these results are doubtful; see the notes after them.", "structure": {"cell": {"a": 5.673, "c": 14.799}, "sites": [["Na", "3a", 0, 0, 0], ["Pb", "3a", 0, 0, 0.2151], ["Pb", "3a", 0, 0, 0.7314], ["Ir", "3a", 0, 0, 0.5153], ["O", "9b", 0.0228, 0.7412, 0.5957], ["O", "9b", 0.0783, 0.3528, 0.1118]], "relaxed_in": "r²SCAN", "starting_structure": "a calculated one from the Alexandria database"}, "values": {"magnetic_order": "antiferromagnetic", "kind_of_order_is_decided_in_this_method": true, "net_moment_μB_per_formula_unit": 0.0, "site_moments_μB": {"Ir": [0.61, -0.61], "O1": [0.04, -0.04], "O2": [0.1, -0.1]}, "with_spin_orbit": {"sizes_of_spin_moments_μB": {"Ir": 0.37}}, "without_it_on_the_same_k_points": {"sizes_of_spin_moments_μB": {"Ir": 0.61}}, "list_of_orders": [{"order": "the ground state's order (spins opposed in none of the Ir–Ir pairs at 5.67 Å and all at 5.88 Å)", "energy_meV_per_magnetic_atom": -1.3}, {"order": "parallel spins (0.3 μB on Ir)", "energy_meV_per_magnetic_atom": 0}, {"order": "spins opposed in none of the Ir–Ir pairs at 5.67 Å and half at 5.88 Å (0.3 μB on Ir)", "energy_meV_per_magnetic_atom": 0.6}, {"order": "spins opposed in 2/3 of the Ir–Ir pairs at 5.67 Å and 2/3 at 5.88 Å (0.3 μB on Ir)", "energy_meV_per_magnetic_atom": 11.5}]}, "ground_state": {"method": "r²SCAN", "program": "The DFT code, and the DFT code for spin–orbit coupling, in r²SCAN's locally collinear form", "energy_above_hull_meV_per_atom": 38}, "notes_on_the_results": {"notes": ["By their coarse meshes of k-points, the list's energies can be several meV off.", "Another structure of this formula, one built by analogy with a form of NaSr₂IrO₆, in space group P2_1/c, lies 14 meV per atom below the crystal.", "Spins are parallel out to 5.67 Å, and opposed in all of the Ir–Ir pairs at 5.92 Å and in all at 8.20 Å. The spins form alternating (001) layers, 4.9 Å apart.", "This is the lowest state found from nine collinear starts. The list's distances and energies, per Ir, are from rougher runs with fewer k-points, on the structure relaxed from parallel spins. With the two compared states relaxed and with the full k-points, this state lies 12.0 meV per Ir below parallel spins. The list leaves out further states, from +16.9 up.", "Spin–orbit coupling takes the ground state's density of states at the Fermi level from 0.23 to 0.36 per eV per atom.", "The run with the coupling was started afresh, and also from larger moments. The starts ended within 0.1 meV per atom of each other, and the first is given.", "With spin–orbit coupling, Ir's spin density can point many ways within each atom, and r²SCAN has no unique form for that. The run with it takes the locally collinear form, which follows the spin's direction at each point. The gap and Ir's spin can depend strongly on that choice, and on the code. The projected form, which is the DFT code's default and takes only the spin along one axis, tends to give narrower gaps, and the multicollinear form wider ones. None is known to be the most accurate.", "The integral of the spin density's size, whatever its direction, is 0.92 μB per formula unit with the coupling and 1.54 without it."]}}